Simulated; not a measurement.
{"formula": "Cs2Fe2P3O8F7", "space_group": "Aea2", "property": "Bader charges", "method": {"name": "r²SCAN+U (U = 2.5 eV on Fe), with Bader's analysis of the density", "program": "our DFT code", "known_error": "In our tests on over 100 crystals, our DFT code's and VASP's mean charges of an element differed by 0.01 e in the median, and by about 0.3 e at most, in perchlorates, where our DFT code's match a calculation with all the electrons."}, "notes": ["Sites are numbered by element in the order of the structure's list, and are given only where an element's atoms differ by 0.05 e or more.", "A Bader charge is not an oxidation state: in a salt it's usually smaller, and in an alloy it also counts how the atoms share the space.", "Our own script averages the atoms' charges, and gives any maximum of the density on a bond between two like atoms of a non-metal or metalloid to those atoms.", "The remaining notes are on the crystal's structure and ground state.", "In our tests on oxides, the gap in r²SCAN with a U missed measured ones by 0.5 eV on average, and was about as often too wide as too narrow.", "r²SCAN+U can choose the wrong magnetic order, or give one to a crystal that really has none."], "structure": {"cell": {"a": 11.786, "b": 8.37, "c": 14.15}, "sites": [["Cs", "8b", 0.161, 0.1309, 0], ["Fe", "8b", 0.0653, 0.2856, 0.3115], ["P", "4a", 0, 0, 0.626], ["P", "8b", 0.1704, 0.421, 0.7686], ["O", "8b", 0.0191, 0.3468, 0.1755], ["O", "8b", 0.0892, 0.3146, 0.822], ["O", "8b", 0.1316, 0.0918, 0.2559], ["O", "8b", 0.2098, 0.4103, 0.3049], ["F", "4a", 0, 0, 0.8483], ["F", "8b", 0.0907, 0.2601, 0.441], ["F", "8b", 0.0994, 0.0178, 0.5551], ["F", "8b", 0.1758, 0.356, 0.6637]], "relaxed_in": "r²SCAN+U (U = 2.5 eV on Fe)", "starting_structure": "a calculated one from the Materials Project"}, "values": {"mean_charges_e": {"Cs": 0.94, "Fe": 2.11, "P": 3.91, "O": -1.52, "F": -0.81}, "charges_of_unlike_sites_e": {"F1": -0.78, "F2": -0.75, "F3": -0.84, "F4": -0.85}, "mean_basin_volumes_Å3": {"Cs": 37.0, "Fe": 7.4, "P": 2.9, "O": 16.9, "F": 15.9}}, "ground_state": {"method": "r²SCAN+U", "program": "our DFT code", "energy_above_hull_meV_per_atom": 10, "magnetic_order": "antiferromagnetic"}, "run_times": {"this_property": ["Our DFT code, r²SCAN+U single point with Bader charges (44 atoms, 60 k-points, spin-polarised): 3.9 min on 16 vCPUs (AMD EPYC)."]}}